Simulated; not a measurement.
{"property": "adsorption energy", "adsorbate": "CH2", "adsorbate_name": "methylene", "adsorbate_formula": "CH2", "surface": "a free monolayer of MoS₂", "series": ["Adsorption of CHx on a free monolayer of MoS₂, changing the number of H"], "definition": "The energy of the slab with one adsorbate, less those of the relaxed clean slab and the free adsorbate, so that a negative one means binding. It has no zero-point, thermal or spin–orbit term.", "method": "Plane-wave PAW DFT, with a dipole correction and Gaussian smearing of 0.01 eV, extrapolated to none. r²SCAN+rVV10 relaxed the slabs at a cutoff of 570 eV with a shifted 2×2 mesh. rev-vdW-DF2, RPBE-D3, HSE06-D3 and ωB97M-V are self-consistent single points on those structures, at 510 eV (570 for ωB97M-V). D3 is the dftd3 library's, with zero damping for RPBE and Becke–Johnson damping for HSE06. The free adsorbate is in a box, at Γ. The DFT code's cutoffs are the middle of a smooth edge, and its single points have its search for lower electronic states. The slab's runs have no spin, and that with the adsorbate was tested for a magnetic state.", "slab": "The sheet has the bulk crystal's lattice, and one atom is held so that it can't drift. Its cell has 32 S and 16 Mo, and one adsorbate on one side, which is 0.72 per nm².", "search": "The learned potential PET-MAD with D3 proposed poses from 80 starts and 24 further moves. DFT took a few steps in 6 trials, starting with 0 or 2 unpaired electrons, and went on to relax 2. The search was for the whole molecule, and didn't look for its reactions, whose products may lie much lower. Starts were put in contact, so a barrier may lie between the gas and a structure here.", "known_errors": "Against 9 measured energies of hydrocarbons, N₂ and CO on graphite or graphene, r²SCAN+rVV10 passed our check. It missed them by 0.01 eV on average (3% of their mean), and changes between like cases by 0.02 eV (7%). The other methods' errors in the energies were 6% in rev-vdW-DF2 and 6% in RPBE-D3. None of those adsorbates was a radical or a reactive fragment, so this case counts as unchecked. In 76 adsorptions of molecules on silicon and, less often, its oxide and nitride, mostly weak ones, the mean differences from our values corrected to CCSD(T) were 8% (0.05 eV) for r²SCAN+rVV10, 10% for rev-vdW-DF2, 12% for ωB97M-V, 15% for RPBE-D3 and 17% for HSE06-D3. In 70 random cases, two searches that were at least as thorough as this one differed by over 0.05 eV in five (by up to 1.2 eV, or about 50%), and in a sixth only one of them found a minimum with the molecule whole. So a lower structure is missed in a few per cent or more. In 25 cases, 1.3 to 2 times the area moved the energy by 0.02 eV on average (1%), and 0.19 at most. In 27 cases on nine crystalline faces, a slab half as thick again moved it by 0.01 eV on average (1%) and 0.08 at most, but on rutile TiO₂(110) the thickness moved it by up to 0.3 eV (12%).", "adsorption_energy_eV": {"r²SCAN+rVV10": -1.78, "rev-vdW-DF2": -2.06, "RPBE-D3": -1.92, "HSE06-D3": -1.96, "ωB97M-V": -1.75}, "agreement": "The 5 functionals agree on the sign. They span 0.31 eV, or 17% of r²SCAN+rVV10's value.", "in_r²SCAN+rVV10": {"geometry": {"about": "A bond here is a distance within 0.4 Å of the sum of two covalent radii, or 0.3 Å with H.", "binding": "Its C is bonded to 1 S of the surface.", "bonds_to_the_surface": {"adsorbate C (which had bonds to 2 H) to surface S (which had bonds to 3 Mo)": {"ang": [1.64], "bond_index_ICOBI": [1.24]}}, "height_of_its_lowest_C_over_the_outermost_S_ang": 1.6, "its_most_changed_bonds_free_and_adsorbed_ang": {"C–H": [[1.078, 1.081], [1.078, 1.081]]}, "angles_free_and_adsorbed_deg": {"at its bonded C": [[134.1], [122.1]]}, "largest_move_in_the_slab_but_for_H_ang": {"Mo": 0.06}, "shortest_distance_to_its_periodic_images_ang": 10.8}, "parts_of_the_energy_eV": {"straining_the_slab": 0.06, "straining_the_adsorbate": 0.05, "joining_the_two_in_those_shapes": -1.89}, "rVV10's_term_within_the_whole_eV": -0.14, "bader_charges_e": {"net_on_the_adsorbate's_atoms": -0.17, "at_its_closest_bonds_before_and_after": {"adsorbate C (which had bonds to 2 H)": [-0.17, -0.33], "surface S (which had bonds to 3 Mo)": [-0.66, -0.35]}}, "dipole_of_the_free_adsorbate_debye": 0.57, "shift_of_the_vacuum_level_on_adsorption_eV": -0.11, "moments_muB": {"free_adsorbate": 2.0, "clean_slab": 0.0, "slab_with_the_adsorbate": 0.0, "of_which_on_the_adsorbate_by_hirshfeld": 0.0}, "vibrations": {"about": "Harmonic and unscaled. The slab is fixed but for atoms bonded to the adsorbate (unless 6.5 or more times as heavy as their partner), so some modes are partly the slab's. The zero-point change is with all of it fixed. The adsorbed list has only modes with over 12% of their kinetic energy on the adsorbate. Modes against the surface are rough, and those under 100 cm⁻¹ aren't listed.", "free_per_cm": [3366, 3133, 1058], "adsorbed_per_cm": [3265, 3135, 1359, 980, 917, 403, 292, 248, 147, 135], "change_of_zero_point_energy_on_adsorption_eV": 0.18}, "structure": {"about": "In Å, from the slab's nearest atom, with z along the outward normal.", "cell_ang": [[12.693, 0.0, 0.0], [-6.346, 10.992, 0.0], [0.0, 0.0, 20.0]], "adsorbate": ["C 0.14 -0.08 1.63", "H -0.44 -0.84 2.14", "H 0.51 0.80 2.14"], "nearest_atoms_of_the_slab": ["S 0.00 0.00 0.00", "S -1.62 -2.74 0.04", "S 1.56 2.77 0.04", "S 1.56 -2.74 0.04", "S 3.15 0.01 0.04", "S -3.19 0.02 0.02", "S -1.62 2.75 0.02", "Mo -0.01 -1.85 -1.52", "Mo 1.59 0.94 -1.52", "Mo -1.65 0.95 -1.57"]}}, "orbital_levels_from_the_vacuum_eV": {"about": "A thin slab's edges differ from a thick crystal's, and may be those of either face. An empty level within 1.2 eV of the vacuum is left out.", "r²SCAN+rVV10": {"clean_slab_over_the_whole_zone": {"highest_filled": -6.16, "lowest_empty": -4.4}, "free_adsorbate": {"highest_filled": -6.16, "lowest_empty": -2.29}, "clean_slab_on_the_mesh": {"highest_filled": -6.19, "lowest_empty": -4.34}, "with_the_adsorbate_on_the_mesh": {"highest_filled": -5.38, "lowest_empty": -4.24, "shares_of_those_on_the_adsorbate": [0.48, 0.0]}}, "HSE06": {"clean_slab_over_the_whole_zone": {"highest_filled": -6.38, "lowest_empty": -4.23}, "free_adsorbate": {"highest_filled": -6.78, "lowest_empty": -2.32}, "clean_slab_on_the_mesh": {"highest_filled": -6.44, "lowest_empty": -4.16}, "with_the_adsorbate_on_the_mesh": {"highest_filled": -5.64, "lowest_empty": -4.08, "shares_of_those_on_the_adsorbate": [0.47, 0.0]}}}, "runs_below": "They are those on the slab with its adsorbate, and any that ran out of memory. The references' had like inputs, and are left out with their warnings. The first steps were stopped after six on purpose, which the DFT code can call a failure.", "run_times": ["search for poses with the learned potential PET-MAD-S 1.6.0 and D3 (51 atoms): 217 s on 16 vCPUs (AMD EPYC).", "r²SCAN+rVV10 first steps from several poses in the DFT code, 2 runs (51 atoms): 421 to 1,276 s each on 8 vCPUs (Intel Xeon).", "r²SCAN+rVV10 relaxation, 2 runs (51 atoms): 69 to 90 s each on 8 vCPUs (AMD EPYC).", "r²SCAN+rVV10 forces at displaced structures, for vibrations, in the DFT code (51 atoms): 1,009 s on 8 vCPUs (AMD EPYC).", "r²SCAN+rVV10 single point (51 atoms): 1,004 s on 8 vCPUs (Intel Xeon).", "rev-vdW-DF2 and RPBE single points (51 atoms): 40 s on 8 vCPUs (AMD EPYC).", "HSE06 single point (51 atoms): 645 s on 8 vCPUs (AMD EPYC).", "run in the DFT code that needed more memory: 1,983 s on 8 vCPUs (AMD EPYC).", "ωB97M-V single point (51 atoms): 1,351 s on 16 vCPUs (AMD EPYC)."]}